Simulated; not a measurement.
{"material": "amorphous Fe₇₄Si₁₃B₉Zr₂Co₁Cu₁", "nominal_atomic_percent": {"B": 9.0, "Co": 1.0, "Cu": 1.0, "Fe": 74.0, "Si": 13.0, "Zr": 2.0}, "how_its_cells_were_made": "The learned potential PET-OMat-S 1.0 cooled 4 melts of about 100 atoms (starting temperature 2500 to 2800 K) at 69 to 77 K/ps, with its pressure corrected to DFT's, to 45% of their starting temperature, and then to 300 K in a few ps. VASP, in r²SCAN at one k-point, with collinear spin from a ferromagnetic start, then relaxed each glass's atoms and volume at 0 K. So fast a quench leaves more disorder than a real glass has, and the composition may really crystallise or unmix.", "cell": "Number 4 of 4. One cell's values scatter about the glass's.", "atoms_in_the_cell": {"B": 10, "Co": 1, "Cu": 1, "Fe": 75, "Si": 13, "Zr": 2}, "structure": {"method": "A learned potential's quench, relaxed in r²SCAN by VASP.", "cubic_cell_side_angstrom": 10.546, "positions_angstrom": {"B": [[3.61, 4.22, 9.79], [4.68, 9.15, 3.38], [8.6, 7.79, 3.42], [6.61, 10.21, 8.42], [6.06, 3.5, 6.26], [7.02, 7.32, 2.94], [2.01, 4.44, 4.85], [9.25, 0.69, 5.45], [10.19, 4.69, 0.36], [1.45, 1.56, 2.88]], "Co": [[6.76, 9.05, 4.03]], "Cu": [[9.22, 8.0, 6.91]], "Fe": [[0.94, 8.14, 5.66], [5.59, 5.1, 9.86], [0.56, 3.08, 8.36], [1.6, 4.16, 0.13], [7.46, 9.56, 10.49], [0.7, 1.9, 0.82], [6.15, 1.49, 7.23], [9.11, 7.6, 9.41], [3.85, 1.5, 6.37], [9.71, 6.61, 4.77], [8.48, 7.61, 1.33], [0.16, 8.12, 2.81], [4.81, 9.63, 7.41], [0.54, 6.71, 10.44], [10.39, 10.24, 6.81], [3.19, 0.41, 3.79], [10.27, 9.29, 0.35], [0.42, 0.79, 9.05], [1.98, 6.2, 1.82], [7.9, 2.31, 5.74], [3.7, 9.84, 1.69], [5.01, 2.73, 10.2], [10.19, 5.73, 2.19], [4.51, 3.98, 7.83], [2.6, 10.25, 8.08], [5.91, 4.77, 4.16], [5.89, 5.59, 6.51], [8.78, 1.5, 7.84], [8.33, 5.47, 0.26], [7.97, 5.95, 7.89], [1.28, 6.14, 4.07], [10.07, 4.06, 4.17], [5.22, 10.38, 5.2], [2.19, 5.18, 8.51], [3.8, 4.41, 1.33], [7.52, 10.05, 6.37], [2.08, 8.37, 0.69], [3.35, 6.29, 10.32], [2.65, 7.76, 8.47], [4.11, 3.85, 5.43], [0.38, 5.06, 6.28], [4.05, 7.38, 1.92], [9.88, 1.62, 3.37], [1.49, 3.75, 2.68], [2.54, 8.37, 3.61], [3.14, 1.76, 1.4], [6.95, 8.24, 7.98], [3.57, 5.39, 3.53], [0.63, 8.93, 8.75], [0.77, 10.5, 4.49], [8.02, 4.72, 5.55], [6.09, 8.82, 1.76], [10.09, 5.17, 8.96], [5.22, 7.14, 3.93], [5.43, 0.63, 2.91], [8.81, 9.88, 8.62], [2.32, 0.11, 10.37], [6.98, 3.63, 8.2], [7.07, 1.32, 9.6], [9.21, 3.44, 1.73], [7.52, 7.1, 5.23], [5.79, 2.2, 4.64], [8.96, 9.93, 2.32], [6.03, 6.05, 1.53], [1.88, 2.38, 4.69], [2.71, 2.4, 9.13], [9.28, 3.02, 9.85], [8.01, 5.52, 3.08], [10.38, 2.36, 5.9], [5.86, 3.38, 2.06], [7.45, 1.52, 1.67], [2.23, 3.59, 6.75], [9.26, 9.22, 4.77], [4.91, 6.81, 8.27], [1.25, 10.27, 2.07]], "Si": [[3.9, 2.83, 3.34], [7.78, 3.18, 3.56], [0.56, 6.85, 7.77], [9.16, 0.79, 0.12], [5.54, 8.0, 6.07], [7.62, 0.6, 4.03], [7.16, 3.48, 0.13], [2.9, 9.56, 5.85], [5.42, 0.58, 0.63], [4.54, 0.89, 8.85], [9.16, 3.8, 7.37], [1.58, 1.34, 6.93], [6.85, 7.17, 10.06]], "Zr": [[4.66, 8.8, 9.95], [3.15, 6.39, 6.08]]}}, "density": {"method": "The volume that VASP's r²SCAN gave after the learned potential's quench.", "known_error": "Against 31 measured amorphous metals it was 3% high on average, and its root-mean-square error in a change was 9%.", "g_per_cm3": 7.03}}